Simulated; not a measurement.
{"formula": "ZrRuPtZn", "space_group": "F-43m", "property": "orbital make-up of the electronic states", "method": {"name": "r²SCAN, with Löwdin's projections of the states", "program": "our DFT code", "known_error": "In our tests on 61 crystals, our DFT code and VASP agreed within 0.05 eV on a centre and 1 point on a share nine times in ten, but another choice of orbitals often changes a share by 10 to 60% of itself, and typically moves a centre by 0.1 eV, or by 0.3 for an early metal's d and 0.7 for a metal's p."}, "notes": ["Our DFT code projects the states on free atoms' orbitals, made orthogonal by Löwdin's method, and our own script averages over energy, so counts and shares are approximate.", "A shell's centre is the mean energy of the middle 80% of its filled states, over all its element's atoms, and its marks are the means around their 10% and 90% points. Its count includes its share of the bonds, so a formally empty shell has one too.", "In our tests against measurement (in arXiv:1505.05245 and arXiv:2007.11150), r²SCAN put the d states of Zn and Cd 1.6 to 3.2 eV too high.", "Energies are from the Fermi level, and states are counted down to −12 eV, or −17 for Zr 4d and Zn 3d. A shell may have gaps between its marks, so its centre is a mean and needn't be a level. Weight in a distant band can pull a mark far out, and the centre too.", "Densities of states are of both spins, and are converged to about 5%, except beside narrow peaks and in dips. Those at the Fermi level are averaged over about 0.1 eV, so beside a steep edge they take in its tail.", "The rest of the states lies in shells that aren't named, such as most elements' outer s, or in no orbital, as between the atoms. Most metals' empty p shells aren't projected on, so their neighbours' counts and shares take in part of that weight.", "These states are calculated without spin–orbit coupling, which would split Pt 5d."], "structure": {"cell": {"a": 6.316}, "sites": [["Zr", "4a", 0, 0, 0], ["Ru", "4c", 0.25, 0.25, 0.25], ["Pt", "4d", 0.75, 0.75, 0.75], ["Zn", "4b", 0.5, 0.5, 0.5]], "relaxed_in": "r²SCAN", "starting_structure": "a calculated one from the Alexandria database"}, "values": {"filled_shells": {"Zr 4d": {"electrons_per_atom": 3.1, "centre_eV": -3.31, "lower_mark_eV": -6.1, "upper_mark_eV": -1.0}, "Ru 4d": {"electrons_per_atom": 7.6, "centre_eV": -2.22, "lower_mark_eV": -4.8, "upper_mark_eV": -1.2}, "Pt 5d": {"electrons_per_atom": 8.9, "centre_eV": -4.3, "lower_mark_eV": -5.8, "upper_mark_eV": -2.5}, "Zn 3d": {"electrons_per_atom": 10.0, "centre_eV": -7.35, "lower_mark_eV": -7.5, "upper_mark_eV": -6.6}}, "states_at_the_fermi_level_per_eV_per_atom": 0.1, "mean_states_per_eV_per_atom_in_ranges_from_the_fermi_level": {"−1.5 to 0 eV": 0.54, "−0.3 to 0 eV": 0.079, "0 to 0.3 eV": 0.2, "0 to 1.5 eV": 0.58}, "shares_at_the_fermi_level_percent": {"Ru 4d": 34, "Zr 4d": 27, "Pt 5d": 14, "Zn 3d": 1, "the rest": 24}, "states_at_the_fermi_level_per_eV_per_atom_of_its_element": {"Zr 4d": 0.11, "Ru 4d": 0.14, "Pt 5d": 0.058, "Zn 3d": 0.002}}, "ground_state": {"method": "r²SCAN", "program": "our DFT code", "energy_above_hull_meV_per_atom": 0, "magnetic_order": "none"}, "notes_on_the_results": {"notes": ["Within 1.5 eV of the Fermi level the density of states, per eV and atom and averaged over about 0.1 eV, is highest (1.68) at the lower end of that range. Within 1.5 eV of the Fermi level it is lowest (0.075) at −0.15 eV."]}, "run_times": {"this_property": ["Our DFT code, r²SCAN single point with density of states (4 atoms, 10×10×10 k-mesh, 18×18×18 k-mesh for the density of states): 19 s on 4 vCPUs (AMD EPYC)."]}}